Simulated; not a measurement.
{"formula": "Y2MgZn4Al3", "space_group": "P-4m2", "property": "electric field gradients and quadrupole couplings", "method": {"name": "r²SCAN", "program": "dft", "known_error": "In our tests on 74 crystals, 83 quadrupole couplings of various elements lay typically 10% from the measured ones, and within 25% four times in five, though small ones can be far off."}, "notes": ["The gradients are for atoms at rest. Vzz is the tensor's principal value of largest size. A coupling is the size of eQVzz/h, for the isotope's tabulated quadrupole moment Q (Stone, IAEA, INDC(NDS)-0833, 2021). A site's number counts its element's sites in the structure's order.", "At Y, Mg, Zn1, Zn2 and Zn3, a coarser mesh of k-points may change the gradient by up to a quarter, or by 0.04 × 10²¹ V/m² where it is small."], "caution": "Some of these results are doubtful; see the notes after them.", "values": {"sites": {"Y": {"Vzz_1e21_V_per_m2": 4.01, "asymmetry": 0.53}, "Mg": {"Vzz_1e21_V_per_m2": -0.51, "asymmetry": 0.0, "isotope": "25Mg", "quadrupole_coupling_size_MHz": 2.45, "highest_NQR_line_MHz": 0.735}, "Zn1": {"Vzz_1e21_V_per_m2": -3.24, "asymmetry": 0.0, "isotope": "67Zn", "quadrupole_coupling_size_MHz": 9.55, "highest_NQR_line_MHz": 2.86}, "Zn2": {"Vzz_1e21_V_per_m2": -3.32, "asymmetry": 0.0, "isotope": "67Zn", "quadrupole_coupling_size_MHz": 9.79, "highest_NQR_line_MHz": 2.94}, "Zn3": {"Vzz_1e21_V_per_m2": 0.84, "asymmetry": 0.2, "isotope": "67Zn", "quadrupole_coupling_size_MHz": 2.46, "highest_NQR_line_MHz": 0.733}, "Al1": {"Vzz_1e21_V_per_m2": -0.16, "asymmetry": 0.0, "Vzz_axis": "along c", "isotope": "27Al", "quadrupole_coupling_size_MHz": 0.578, "highest_NQR_line_MHz": 0.173}, "Al2": {"Vzz_1e21_V_per_m2": 0.09, "asymmetry": 0.88, "Vzz_axis": "at right angles to c", "isotope": "27Al", "quadrupole_coupling_size_MHz": 0.314, "highest_NQR_line_MHz": 0.085}}}, "structure": {"cell": {"a": 4.179, "c": 10.842}, "sites": [["Y", "2g", 0, 0.5, 0.2607], ["Mg", "1a", 0, 0, 0], ["Zn", "1c", 0.5, 0.5, 0.5], ["Zn", "1d", 0, 0, 0.5], ["Zn", "2g", 0, 0.5, 0.8553], ["Al", "1b", 0.5, 0.5, 0], ["Al", "2g", 0, 0.5, 0.6328]], "relaxed_in": "r²SCAN", "starting_structure": "a calculated one from the Alexandria database"}, "ground_state": {"method": "r²SCAN", "program": "dft", "energy_above_hull_meV_per_atom": 40, "magnetic_order": "none"}, "notes_on_the_results": {"notes": ["At Al2, a coarser mesh of k-points changes the gradient by 20%.", "By Löwdin's projections, Al1's p orbital along the axis of Vzz holds 1.07 electrons, and the two across it 1.12 each on average; Al2's p orbital along the axis of Vzz holds 1.03 electrons, and the two across it 1.05 each on average. These counts move charge from anions to cations, so they compare only between sites with like neighbours, and to about 0.03 electron. In our tests an imbalance of under 0.2 electron followed the gradient poorly.", "Where the asymmetry is near 1, Vzz's sign and axis say little."]}, "run_times": {"this_property": ["r²SCAN single point with electric field gradients (10 atoms, 2,000 k-points): 18 s on 16 vCPUs (AMD EPYC).", "r²SCAN single point with electric field gradients (10 atoms, 968 k-points): 37 s on 4 vCPUs (AMD EPYC).", "r²SCAN single point (10 atoms, 432 k-points): 30 s on 4 vCPUs (AMD EPYC).", "Together these used 9.3 vCPU-minutes."]}}